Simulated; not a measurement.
{"formula": "Zn3Al2Cr12Se24", "space_group": "I-4m2", "property": "electric field gradients and quadrupole couplings", "method": {"name": "r²SCAN", "program": "dft", "known_error": "In our tests on 74 crystals, none a known magnet or with a U, 83 quadrupole couplings lay typically 10% from the measured ones, but small ones can be far off, and in four salts with nearly degenerate d orbitals Fe's Mössbauer splittings were mostly 1.6 to 3 times too large."}, "notes": ["The gradients are for atoms at rest. Vzz is the tensor's principal value of largest size. A coupling is the size of eQVzz/h, for the isotope's tabulated quadrupole moment Q (Stone, IAEA, INDC(NDS)-0833, 2021). A site's number counts its element's sites in the structure's order.", "The gradients are those of the magnetic state, whose order, uneven filling of the orbitals or slight distortion can give a site a gradient or an asymmetry that the structure's symmetry forbids. Where it makes a site's atoms differ, the largest is given. An NQR line leaves out the hyperfine field of that order, which would split it.", "The remaining notes are on the crystal's structure and ground state.", "r²SCAN can choose the wrong magnetic order, or give one to a crystal that really has none."], "caution": "Some of these results are doubtful; see the notes after them.", "values": {"sites": {"Zn1": {"Vzz_1e21_V_per_m2": 0.054, "asymmetry": 0.0, "isotope": "67Zn", "quadrupole_coupling_size_MHz": 0.16, "highest_NQR_line_MHz": 0.048}, "Zn2": {"Vzz_1e21_V_per_m2": -0.077, "asymmetry": 0.19, "isotope": "67Zn", "quadrupole_coupling_size_MHz": 0.226, "highest_NQR_line_MHz": 0.067}, "Al": {"Vzz_1e21_V_per_m2": -0.77, "asymmetry": 0.85, "Vzz_axis": "at right angles to c", "isotope": "27Al", "quadrupole_coupling_size_MHz": 2.72, "highest_NQR_line_MHz": 0.738}, "Cr1": {"Vzz_1e21_V_per_m2": 1.6, "asymmetry": 0.74, "isotope": "53Cr", "quadrupole_coupling_size_MHz": 5.79, "highest_NQR_line_MHz": 3.15}, "Cr2": {"Vzz_1e21_V_per_m2": -2.71, "asymmetry": 0.26, "isotope": "53Cr", "quadrupole_coupling_size_MHz": 9.83, "highest_NQR_line_MHz": 4.97}, "Cr3": {"Vzz_1e21_V_per_m2": 1.15, "asymmetry": 0.93, "isotope": "53Cr", "quadrupole_coupling_size_MHz": 4.18, "highest_NQR_line_MHz": 2.37}, "Se1": {"Vzz_1e21_V_per_m2": 7.18, "asymmetry": 0.16}, "Se2": {"Vzz_1e21_V_per_m2": 8.22, "asymmetry": 0.31}, "Se3": {"Vzz_1e21_V_per_m2": -3.65, "asymmetry": 0.31}, "Se4": {"Vzz_1e21_V_per_m2": 12.7, "asymmetry": 0.15}, "Se5": {"Vzz_1e21_V_per_m2": 11.4, "asymmetry": 0.07}, "Se6": {"Vzz_1e21_V_per_m2": 7.64, "asymmetry": 0.39}}}, "structure": {"cell": {"a": 7.442, "c": 31.547}, "sites": [["Zn", "2a", 0, 0, 0], ["Zn", "4f", 0, 0.5, 0.0829], ["Al", "4e", 0, 0, 0.3312], ["Cr", "8i", 0.2379, 0, 0.7928], ["Cr", "8i", 0.2465, 0, 0.1266], ["Cr", "8i", 0.2498, 0, 0.4582], ["Se", "8i", 0.2313, 0, 0.5382], ["Se", "8i", 0.2307, 0, 0.8723], ["Se", "8i", 0.2334, 0, 0.2054], ["Se", "8i", 0.2665, 0, 0.7113], ["Se", "8i", 0.2643, 0, 0.3768], ["Se", "8i", 0.2694, 0, 0.0452]], "relaxed_in": "r²SCAN", "starting_structure": "a guess, made by putting other elements into another crystal's structure, and relaxing or resizing it with learned potentials"}, "ground_state": {"method": "r²SCAN", "program": "dft", "energy_above_hull_meV_per_atom": 4, "magnetic_order": "ferromagnetic"}, "notes_on_the_results": {"notes": ["By Löwdin's projections, Al's p orbital along the axis of Vzz holds 0.55 electrons, and the two across it 0.53 each on average. These counts move charge from anions to cations, so they compare only between sites with like neighbours, and to about 0.03 electron. In our tests an imbalance of under 0.2 electron followed the gradient poorly.", "Where the asymmetry is near 1, Vzz's sign and axis say little.", "The remaining notes are on the crystal's structure and ground state.", "Without a U, the gap in r²SCAN of a compound with moments on an open d shell can be several times too narrow."]}, "run_times": {"this_property": ["r²SCAN single point with electric field gradients (41 atoms, 64 k-points, spin-polarised): 2.5 min on 16 vCPUs (AMD EPYC).", "r²SCAN single point (41 atoms, 64 k-points, spin-polarised): 4.4 min on 16 vCPUs (AMD EPYC).", "Together these used 1.8 vCPU-hours."]}}